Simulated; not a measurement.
{"formula": "Bi", "space_group": "Pm-3m", "property": "surface energy and work function", "of": {"face": "(1 1 0)", "termination": "Bi, with Bi at 2.29 Å beneath it as cut"}, "method": {"name": "r²SCAN+rVV10 on a slab", "program": "dft", "known_error": "In our r²SCAN tests on four faces of Fe and Ni, work functions were 0.25 to 1.0 eV too low, and Fe's mean surface energy matched measurement; other magnets' are untested."}, "notes": ["The slab was started in the crystal's magnetic order, and no other was tried at the face.", "The surface stress is rough: in our test on one face of a metal, it went from 0.8 to 1.9 N/m with the mesh and the thickness.", "The cut breaks 13.5 Bi–Bi (3.24 Å) bonds per nm², for the two new faces together.", "The slab is bare and stoichiometric. A learned potential (PET-OMat) chose its cut and starting positions, from which r²SCAN+rVV10 relaxed it, with its middle held. A reconstruction may have been missed, and no other thickness was tried.", "The values leave out spin–orbit coupling.", "The remaining notes are on the crystal's structure and ground state.", "A measured crystal that otherwise matches it is reported with a distortion to a lower symmetry, which the calculated one lacks.", "Without spin–orbit coupling, the gap in r²SCAN+rVV10 of a compound of Pb, Bi or Po can be far wider than the real one, as it is in PbTe and Bi₂Te₃.", "r²SCAN+rVV10 can choose the wrong magnetic order, or give one to a crystal that really has none."], "caution": "Some of these results are doubtful; see the notes after them.", "structure": {"cell": {"a": 3.241}, "sites": [["Bi", "1a", 0, 0, 0]], "relaxed_in": "r²SCAN+rVV10", "starting_structure": "a calculated one from the Materials Project", "slab": {"atoms": 12, "thickness_A": 13.7, "surface_cell": {"a": 4.58, "b": 6.48, "gamma": 90.0}}}, "values": {"surface_energy_J_per_m2": null, "work_function_eV": 4.12, "tensile_surface_stress_averaged_over_directions_N_per_m": 0.1, "outer_atoms_move_out_from_slab_middle_A": {"Bi": 0.05}}, "measured": ["The measured work function is 4.34 eV, from the energies of photoelectrons, on a crystalline evaporated film, for the crystal whose published structure has space group R-3m (Apker et al., Physical Review, 1949).", "A measured value depends on the face, and on how clean and flat the surface was.", "Measured on Bi (R-3m): work function 4.4 eV (average of many determinations).", "Measured on Bi (R-3m): work function 4.23 eV (photoelectric)."], "ground_state": {"method": "r²SCAN+rVV10", "program": "dft", "energy_above_hull_meV_per_atom": 48, "magnetic_order": "antiferromagnetic"}, "notes_on_the_results": {"notes": ["Relaxed in a learned potential, the crystal would itself distort in this face's cell. That may have lowered the surface energy by up to 0.09 J/m², so it isn't given as a value. The slab's free planes may have distorted too, so its other values are less sure.", "Another cut of this face, which the learned potential puts about as low or lower, wasn't calculated to the end or failed a check.", "The remaining notes are on the crystal's structure and ground state.", "The crystal's relaxation began in space group P2_1/m with 4 atoms in the primitive cell, and ended within 0.03 Å of the higher symmetry of space group Pm-3m.", "Another structure of this formula, a measured one (COD 9009658) in space group R-3m, lies 48 meV per atom below the crystal."]}, "run_times": {"this_property": ["The learned potential PET-OMat, first guess at the structure, which DFT may not use (4 atoms): 7 s on 4 vCPUs (Intel Xeon).", "The learned potential PET-OMat, screening and relaxations of candidate slabs, 3 runs (at most 96 atoms): from 28 s (1 face) to 2.1 min (7 faces) on 16 vCPUs (AMD EPYC), summing to 3.5 min.", "r²SCAN+rVV10 relaxation in a fixed cell, 8 runs (spin-polarised, cell with vacuum): from 15 s (8 atoms, 64 k-points, 4 steps) to 5.0 min (24 atoms, 24 k-points, 5 steps) on 16 vCPUs (AMD EPYC), summing to 23 min.", "r²SCAN+rVV10 single point, 12 runs: from 15 s (4 atoms, 1,512 k-points) to 6.5 min (24 atoms, 60 k-points, spin-polarised, cell with vacuum) on 16 vCPUs, summing to 13 min.", "r²SCAN+rVV10 single point with band energies (8 atoms, 144 k-points, bands at 28 k-points, spin-polarised, cell with vacuum): 24 s on 16 vCPUs (AMD EPYC).", "Together these used 11 vCPU-hours.", "These runs were for 5 cuts of its faces together."]}}